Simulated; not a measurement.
{"formula": "EuMn(CO3)2", "space_group": "R-3", "property": "magnetic ground state among collinear orders", "method": {"name": "r²SCAN+U (U = 1.7 eV on Mn)", "program": "dft", "known_error": "On oxides and halides with a U in our tests, it told rightly whether a magnet has a net moment or is an antiferromagnet in 158 of 184, missed measured ordered moments by 0.3 μB on average, and gave an order to 10 of 11 that really have none. Its competing phases and elements may have used any of our builds. Put on one zero, their energies agreed within 0.13 meV per atom in nine of ten, but about one magnetic run in fifty ended in another state."}, "notes": ["The moments are spins alone, and a site's is that within a sphere whose radius is about 0.4 of its atom's shortest bond.", "r²SCAN can make the volume of a compound of divalent Eu 5% too small.", "r²SCAN puts europium's filled 4f states too high, so the real gap may be much wider than r²SCAN's."], "caution": "Some of these results are doubtful; see the notes after them.", "structure": {"cell": {"a": 4.988, "c": 16.859}, "sites": [["Eu", "3a", 0, 0, 0], ["Mn", "3b", 0, 0, 0.5], ["C", "6c", 0, 0, 0.2424], ["O", "18f", 0.044, 0.2772, 0.2437]], "relaxed_in": "r²SCAN+U (U = 1.7 eV on Mn)", "starting_structure": "a calculated one from the Open Quantum Materials Database"}, "values": {"magnetic_order": "ferrimagnetic", "kind_of_order_is_decided_in_this_method": false, "net_moment_μB_per_formula_unit": 2.0, "magnetisation_T": 0.19, "site_moments_μB": {"Eu": 6.78, "Mn": -4.29}, "list_of_orders": [{"order": "spins opposed in 2/3 of the Mn–Mn pairs at 4.99 Å, 1/3 at 6.31 Å and half of the Eu–Mn pairs at 4.02 Å", "energy_meV_per_magnetic_atom": -3.6}, {"order": "spins opposed in 2/3 of the Mn–Mn pairs at 4.99 Å, 2/3 at 6.31 Å and 2/3 of the Eu–Mn pairs at 4.02 Å", "energy_meV_per_magnetic_atom": -3.6}, {"order": "spins opposed in 2/3 of the Mn–Mn pairs at 4.99 Å, 2/3 at 6.31 Å and 1/3 of the Eu–Mn pairs at 4.02 Å", "energy_meV_per_magnetic_atom": -3.5}, {"order": "the ground state's order (spins opposed in none of the Mn–Mn pairs at 4.99 Å, none at 6.31 Å and all of the Eu–Mn pairs at 4.02 Å)", "energy_meV_per_magnetic_atom": -3.4}, {"order": "parallel spins", "energy_meV_per_magnetic_atom": 0}]}, "ground_state": {"method": "r²SCAN+U", "program": "dft", "energy_above_hull_meV_per_atom": 22}, "notes_on_the_results": {"notes": ["By their coarse meshes of k-points, the list's energies can be several meV off.", "The magnetic order is undecided, since the lowest states are too close to rank with confidence. One of them has opposed spins and no net moment, and the values are for another. Spins are opposed in all of the Eu–Mn pairs at 4.02 Å and in none of the Eu–Eu pairs at 4.99 Å.", "No state is clearly lower than this one, of those found from six collinear starts. The list's distances and energies, per Eu or Mn atom, are from rougher runs with fewer k-points, on the structure relaxed from parallel spins. With the full k-points, and relaxed only where that promised a gain, this state lies 3.4 meV per Eu or Mn atom below parallel spins. Relaxing this order promised next to no gain, so its structure is the one to which the parallel start relaxed. The list leaves out further states, from −1.7 up."]}}